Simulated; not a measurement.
{"formula": "Cs2HfF6", "space_group": "P-3m1", "property": "relaxed structure and ground state", "method": {"name": "optB86b-vdW", "program": "VASP 6.6.1", "in_general": "The crystal is relaxed with density functional theory in VASP, a plane-wave PAW code, using optB86b-vdW, a nonlocal van der Waals functional, with spin. DFT starts from a learned potential's guess (PET-MAD or PET-OMat) where that lies near the starting structure, and from the starting structure too where the guess goes far. A few collinear magnetic orders are tried wherever a moment survives, and the relaxation keeps the starting symmetry unless such an order lowers it. All this is at 0 K, for perfectly ordered crystals, without zero-point energy, spin–orbit coupling or a Hubbard U. VASP gives the energies, forces and stresses, and our own optimiser moves the atoms and the cell, with the stress corrected for the finite cutoff."}, "values": {"volume_Å3_per_atom": 19.36, "density_g_per_cm3": 5.32, "formation_energy_eV_per_atom": -3.603, "band_gap_eV": 7.47, "least_direct_gap_eV": 7.48, "magnetic_order": "none"}, "structure": {"cell": {"a": 6.365, "c": 4.967}, "sites": [["Cs", "2d", "1/3", "2/3", 0.2992], ["Hf", "1a", 0, 0, 0], ["F", "6i", 0.1525, 0.8475, 0.7762]], "relaxed_in": "optB86b-vdW", "starting_structure": "a measured one from the Crystallography Open Database", "before_relaxation": {"space_group": "P-3m1", "cell": {"a": 6.39, "c": 5}, "sites": [["Cs", "2d", "1/3", "2/3", 0.308], ["Hf", "1a", 0, 0, 0], ["F", "6i", 0.16, 0.84, 0.802]]}}, "measured": ["Measured at an unlisted temperature: a = 6.390 Å and c = 5.000 Å (Bode and Teufer, Zeitschrift für anorganische und allgemeine Chemie 283, 18, 1956; COD 1534289). The relaxed volume is 1.4% smaller. In the measured cell, the relaxed fractional coordinates put every atom within 0.16 Å of its measured place."], "notes_on_the_results": {"notes": ["Relaxed Cs₂HfF₆: space group P-3m1, 9 atoms in the primitive cell, 19.36 Å³ per atom, 5.32 g/cm³", "Neighbours: Cs has 12 F (3 at 3.10, 6 at 3.21 and 3 at 3.27 Å) [CsF₁₂ anticuboctahedron]. Hf has 6 F at 2.02 Å [HfF₆ octahedron]. F has 1 Hf at 2.02 Å and 4 Cs (1 at 3.10, 2 at 3.21 and 1 at 3.27 Å). The shortest Cs–Hf distance is 3.96 Å.", "DFT ends in this structure both from the starting structure and from a learned potential's guess.", "Formation energy: −3.603 eV per atom, from bcc Cs (space group Im-3m), hcp Hf (space group P6_3/mmc) and F₂ molecules.", "Magnetism: no moments survive from a start with parallel spins.", "Band gap (optB86b-vdW): 7.47 eV, indirect, from a point near k = (0.07, 0.07, 0) to Γ. At their nearest, the two edges' k-points lie 0.13 Å⁻¹ apart. The least direct gap is 7.48 eV, at Γ. Here k is in the reciprocal axes of the conventional cell."]}, "run_times": {"this_calculation": ["VASP, optB86b-vdW single point, 3 runs (9 atoms): from 40 s to 3.8 min (both of those: 36 k-points, spin-polarised, light settings) on 16 vCPUs, summing to 5.4 min.", "The learned potential PET-OMat, finite-difference Hessian to precondition DFT's relaxation, 2 runs (9 atoms): 9 to 10 s each on 4 vCPUs (Intel Xeon).", "VASP, optB86b-vdW relaxation, 2 runs (9 atoms, 36 k-points): 96 s (3 steps) and 1.9 min (4 steps) on 16 vCPUs.", "VASP, optB86b-vdW single point with band energies, 2 runs (9 atoms, 60 k-points): 63 s (bands at 33 k-points) and 65 s (bands at 102 k-points) on 16 vCPUs (AMD EPYC).", "Together these used 3.0 vCPU-hours."]}}